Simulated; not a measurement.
{"formula": "Ca2Pd3Au", "space_group": "R-3m", "property": "electric field gradients and quadrupole couplings", "method": {"name": "r²SCAN", "program": "our DFT code", "known_error": "These runs use's own PAW data, which differ from the ground state's."}, "notes": ["The gradients are for atoms at rest. Vzz is the tensor's principal value of largest size. A coupling is the size of eQVzz/h, for the isotope's tabulated quadrupole moment Q (Stone, IAEA, INDC(NDS)-0833, 2021).", "Spin–orbit coupling is left out, which can move the gradients at and beside Au. In our tests it moved some heavy elements' by next to nothing, and Bi's in Bi₂Se₃ by over half."], "caution": "Some of these results are doubtful; see the notes after them.", "structure": {"cell": {"a": 5.49, "c": 13.346}, "sites": [["Ca", "6c", 0, 0, 0.3757], ["Pd", "9d", 0.5, 0, 0.5], ["Au", "3a", 0, 0, 0]], "relaxed_in": "r²SCAN", "starting_structure": "a calculated one, made by putting other elements into a structure from the Materials Project or the Crystallography Open Database and relaxing it with the learned potential PET-OMat"}, "values": {"sites": {"Ca": {"Vzz_1e21_V_per_m2": -0.05, "asymmetry": 0.0, "isotope": "43Ca", "quadrupole_coupling_size_MHz": 0.048, "highest_NQR_line_MHz": 0.01}, "Pd": {"Vzz_1e21_V_per_m2": -11.0, "asymmetry": 0.04, "isotope": "105Pd", "quadrupole_coupling_size_MHz": 175, "highest_NQR_line_MHz": 52.5}, "Au": {"Vzz_1e21_V_per_m2": -30.8, "asymmetry": 0.0, "Vzz_axis": "along c", "isotope": "197Au", "quadrupole_coupling_size_MHz": 408, "highest_NQR_line_MHz": 204}}}, "ground_state": {"method": "r²SCAN", "program": "our DFT code", "energy_above_hull_meV_per_atom": 0, "magnetic_order": "none"}, "notes_on_the_results": {"notes": ["By Löwdin's projections in our DFT code, Au's d orbitals hold 9.66 electrons, and dxy + dx²−y² − (dxz + dyz)/2 − dz² is +0.03, with z along the axis of Vzz. These counts move charge from anions to cations, so they compare only between sites with like neighbours, and to about 0.03 electron. A positive imbalance makes Vzz more positive, but uneven p orbitals, which aren't counted, often outweigh it.", "The gradient at Pd is what is left of large parts that cancel. In our repeats of gradients over 0.3 × 10²¹ V/m² that passed our other checks, our DFT code's and VASP's sizes differed by over a quarter at 3 of 36 sites of Pd.", "The gradient at Au is less sure than the known error says. Those of linear gold(I) were 11 to 38% too small, and those of square-planar gold(III) up to 1.9 mm/s off, most of all where the measured one is near zero.", "At Ca and Pd, a coarser mesh of k-points may change the gradient by up to a quarter, or by 0.04 × 10²¹ V/m² where it is small."]}, "run_times": {"this_property": ["Our DFT code, r²SCAN single point with electric field gradients (6 atoms, 15×15×15 k-mesh): 1.7 min on 4 vCPUs (Intel Xeon).", "Our DFT code, r²SCAN single point with electric field gradients on a coarser k-mesh as a check (6 atoms, 12×12×12 k-mesh): 28 s on 4 vCPUs (Intel Xeon).", "Our DFT code, r²SCAN single point (6 atoms, 9×9×9 k-mesh): 16 s on 4 vCPUs (AMD EPYC).", "Together these used 9.7 vCPU-minutes."]}}